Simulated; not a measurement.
{"formula": "NiIr3", "space_group": "Cmmm", "property": "magnetic ground state among collinear orders", "method": {"name": "r²SCAN", "program": "dft", "known_error": "On metals of V to Ni other than oxides and halides in our tests, it told rightly whether a magnet has a net moment or is an antiferromagnet in 82 of 96, made strong magnets' net moments 14% too large on average, and gave moments to 13 of 22 that have no magnetic order. Its competing phases and elements may have used any of our builds. Put on one zero, their energies agreed within 0.13 meV per atom in nine of ten, but about one magnetic run in fifty ended in another state."}, "notes": ["The moments are spins alone, and a site's is that within a sphere whose radius is about 0.4 of its atom's shortest bond.", "A label such as Ir1 counts that element's sites, in the structure's order.", "The values with spin–orbit coupling rest on a further run, with no atom moved and the spins started along c. All the others leave it out.", "Moments that are too large can reverse the polarisation's sign, as they do in iron.", "In our tests r²SCAN made most magnetic metals' net moments too large, a few by over half. A weak moment can be several times too large, and even a large one may not be real."], "caution": "Some of these results are doubtful; see the notes after them.", "values": {"magnetic_order": "ferromagnetic", "kind_of_order_is_decided_in_this_method": true, "net_moment_μB_per_formula_unit": 2.16, "magnetisation_T": 0.46, "site_moments_μB": {"Ni": 1.07, "Ir1": 0.24, "Ir2": 0.46}, "spin_polarisation_at_fermi_level_percent": -24, "with_spin_orbit": {"sizes_of_spin_moments_μB": {"Ni": 1.02, "Ir": {"from": 0.23, "to": 0.43}}, "net_spin_moment_μB_per_formula_unit": 2.04}, "without_it_on_the_same_k_points": {"sizes_of_spin_moments_μB": {"Ni": 1.07, "Ir": {"from": 0.24, "to": 0.46}}, "net_spin_moment_μB_per_formula_unit": 2.16}, "list_of_orders": [{"order": "parallel spins", "energy_meV_per_magnetic_atom": 0}, {"order": "spins opposed in all of the Ni–Ni pairs at 2.68 Å and none at 4.64 Å (no moment on Ir)", "energy_meV_per_magnetic_atom": 51}, {"order": "spins opposed in none of the Ni–Ni pairs at 2.68 Å and all at 4.64 Å (0.8 μB on Ni and no moment on Ir)", "energy_meV_per_magnetic_atom": 71}]}, "structure": {"cell": {"a": 5.33, "b": 7.597, "c": 2.683}, "sites": [["Ni", "2a", 0, 0, 0], ["Ir", "2b", 0.5, 0, 0], ["Ir", "4f", 0.25, 0.25, 0.5]], "relaxed_in": "r²SCAN", "starting_structure": "a calculated one from the Alexandria database"}, "ground_state": {"method": "r²SCAN", "program": "dft", "energy_above_hull_meV_per_atom": 51}, "notes_on_the_results": {"notes": ["By their coarse meshes of k-points, the list's energies can be several meV off.", "The polarisation is averaged over about 0.1 eV, and is negative since it favours the minority spin.", "Another structure of this formula, one from the Materials Project in space group I4/mmm, lies 32 meV per atom below the crystal.", "This is the lowest state found from 11 collinear starts. The list's distances and energies, per Ni, are from rougher runs with fewer k-points, on the structure relaxed from parallel spins. With the two compared states relaxed and with the full k-points, the best other state lies 58 meV per Ni higher. The list leaves out further states, from +72 up."]}}